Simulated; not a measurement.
{"formula": "V3Ga", "space_group": "Pm-3n", "property": "the elastic constants, and the bulk, shear and Young's moduli, in a hybrid", "method": {"name": "small strains in a hybrid, starting from the crystal as relaxed in r²SCANh", "program": "dft", "run_in": "r²SCANh", "in_general": "The crystal is strained slightly along each independent direction, in the hybrid that relaxed it and its own magnetic order. Each cell's atoms are relaxed on a coarse k-mesh, and r²SCAN's change of stress on a fine one corrects for that, except in a magnetic or correlated insulator, or where a strain nearly closes r²SCAN's gap. The moduli are Hill's means at 0 K. The DFT code relaxes the crystal and each strained cell's atoms, and gives the stresses. Our own scripts combine them and fit the constants.", "caveats": ["Those differ slightly, which adds to the error of any difference between the runs, and can by itself fail a check."]}, "caution": "Some of these results are doubtful; see the notes after them.", "values": {"bulk_modulus_in_GPa": 125, "shear_modulus_in_GPa": 80, "Young's_modulus_in_GPa": 198}, "structure": {"cell": {"a": 4.863}, "sites": [["V", "6c", 0.25, 0, 0.5], ["Ga", "2a", 0, 0, 0]], "relaxed_in": "r²SCANh", "starting_structure": "a calculated one from the Materials Project"}, "notes_on_the_results": {"notes": ["The DFT code strained the relaxed crystal in r²SCANh. Its largest moment is 1.64 μB. Its stresses are corrected for a coarse k-mesh by runs of r²SCAN. r²SCAN has next to no gap there, so a second coarse mesh checks that correction. With unscreened exchange a metal's shear constants may be further off. HSE06 is poor for d metals. In a magnetic alloy or element, r²SCANh has several states of the d orbitals, and one of lower symmetry may lie below this one. In our tests in HSE06 one did in four of eight such metals, by 0.04 to 0.21 eV per atom.", "Elastic constants in GPa (atoms relaxed under strains of about 2%, averaged over magnetic domains): C₁₁ = 239, C₁₂ = 68.2, C₄₄ = 76.9.", "A polycrystal, by Hill's mean: bulk modulus 125 GPa, shear modulus 80.2 GPa, Young's modulus 198 GPa, Poisson's ratio 0.24.", "With 175 k-points on the coarse mesh in place of 108, the bulk and shear moduli are 125 and 79.6 GPa, and single strains' stiffnesses move by up to 2%.", "Held at r²SCANh's lattice and not its own, and with its atoms relaxed, r²SCAN gives a bulk modulus of 118 GPa and a shear modulus of 65.7 GPa."], "on_the_method": {"caveats": ["The DFT code strained the relaxed crystal in r²SCANh. Its largest moment is 1.64 μB. Its stresses are corrected for a coarse k-mesh by runs of r²SCAN.", "With 175 k-points on the coarse mesh in place of 108, the bulk and shear moduli are 125 and 79.6 GPa, and single strains' stiffnesses move by up to 2%.", "r²SCAN has next to no gap there, so a second coarse mesh checks that correction. With unscreened exchange a metal's shear constants may be further off. HSE06 is poor for d metals. In a magnetic alloy or element, r²SCANh has several states of the d orbitals, and one of lower symmetry may lie below this one. In our tests in HSE06 one did in four of eight such metals, by 0.04 to 0.21 eV per atom."]}}, "run_times": {"this_calculation": ["r²SCAN relaxation in a fixed cell for the elastic constants, 5 runs (8 atoms, 14×14×14 k-mesh, spin-polarised): from 2.3 min (3 steps) to 14 min (7 steps) on 16 vCPUs (AMD EPYC), summing to 48 min.", "r²SCANh relaxation in a fixed cell for the elastic constants, 5 runs (8 atoms, 108 k-points, spin-polarised): from 1.9 min (1 step) to 12 min (4 steps) on 16 vCPUs, summing to 38 min.", "r²SCAN single point for the elastic constants, 9 runs (8 atoms, spin-polarised): from 8 s (108 k-points) to 19 s (175 k-points) on 4 vCPUs (AMD EPYC), summing to 2.1 min.", "r²SCAN single point for the elastic constants, 5 runs (8 atoms, 14×14×14 k-mesh, spin-polarised): 2.1 to 2.9 min each on 16 vCPUs, summing to 12 min.", "r²SCANh single point for the elastic constants, 4 runs (8 atoms, 175 k-points, spin-polarised): 3.7 to 5.6 min each on 16 vCPUs, summing to 19 min.", "Together these used 31 vCPU-hours."]}}